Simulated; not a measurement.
{"formula": "Pb5O4(SO4)", "space_group": "P2_1/c", "property": "point defect", "of": {"defect": "O vacancy", "site": ["O", "4e", 0.1422, 0.668, 0.2107]}, "method": {"name": "r²SCAN supercell at one k-point, searched from several starting structures in PBEsol, corrected for its size, and set against HSE06's band edges", "program": "VASP 6.6.1, with our DFT code for the band edges and the permittivity, and pydefect 0.10.1 for the correction", "known_error": "Seven anion vacancies' levels were 0.6 eV from measured ones on average; formation energies were 0.5 eV off for Schottky and Frenkel pairs, nearly all in halides, and a like calculation of neutral oxygen vacancies was 0.8 eV off."}, "notes": ["In such a compound of Pb, HSE06's gap may be too wide as well as too narrow, and the levels' depths err with it. The edges' error also passes into the formation energies of charged states, and of those with a shallow or localised carrier.", "The remaining notes are on the crystal's structure and ground state.", "The gap in r²SCAN is typically 20 to 30% too narrow, by our tests.", "With spin–orbit coupling a gap in r²SCAN is usually too narrow, so it needn't be nearer the real one than the gap without."], "caution": "Some of these results are doubtful; see the notes after them.", "structure": {"cell": {"a": 7.324, "b": 11.988, "c": 11.62, "beta": 91.23}, "sites": [["Pb", "4e", 0.1039, 0.2382, 0.3824], ["Pb", "4e", 0.1226, 0.5901, 0.8925], ["Pb", "4e", 0.1363, 0.5856, 0.3804], ["Pb", "4e", 0.3764, 0.7484, 0.6184], ["Pb", "4e", 0.3772, 0.0618, 0.6156], ["S", "4e", 0.3579, 0.0988, 0.1527], ["O", "4e", 0.1331, 0.7325, 0.4929], ["O", "4e", 0.1319, 0.0841, 0.4902], ["O", "4e", 0.1422, 0.668, 0.2107], ["O", "4e", 0.2025, 0.1757, 0.1259], ["O", "4e", 0.3244, -0.0104, 0.0993], ["O", "4e", 0.3741, 0.0863, 0.2808], ["O", "4e", 0.3904, 0.5946, 0.005], ["O", "4e", 0.4709, 0.6514, 0.3887]], "relaxed_in": "r²SCAN", "starting_structure": "a measured one from the Crystallography Open Database"}, "values": {"host_band_gap_eV": 3.45, "stable_charges": [2, 0], "further_charges_may_be_stable": true, "transition_levels": [{"charges": "+2/0", "above_valence_band_eV": 2.15, "below_conduction_band_eV": 1.3}], "formation_energy_with_fermi_level_at_valence_band_top_eV": {"+2": -2.7, "+1": -0.51, "0": 1.59}, "formation_energy_with_fermi_level_in_mid_gap_eV": 0.74, "growth_for_these_energies": {"favours_the_defect": "most", "chemical_potentials_from_elements_at_0_K_eV": {"O": -2.12}, "in_equilibrium_with": ["solid PbO from the Materials Project", "solid PbS from the Materials Project"]}, "opposite_growth": {"chemical_potentials_from_elements_at_0_K_eV": {"O": -1.1}, "in_equilibrium_with": ["O₂ gas at 1000 K and 1 bar"], "adds_to_formation_energy_eV": 1.02}, "capture_of_a_carrier": {"charge_before": 0, "captures": "hole", "zero_phonon_line_eV": 2.1, "relaxation_energy_eV": 0.67, "mean_phonon_energy_meV": 36, "huang_rhys_factor": null, "classical_barrier_to_nonradiative_capture_eV": 0.76, "emission_peak_if_radiative_eV": 1.43, "emission_width_at_300_K_eV": 0.47}}, "ground_state": {"method": "r²SCAN", "program": "our DFT code", "energy_above_hull_meV_per_atom": 0, "magnetic_order": "none"}, "notes_on_the_results": {"notes": ["Charges from +2 to 0 were calculated, in a supercell of 112 atoms whose images lie 13.6 Å apart. There, at one mean-value k-point, away from Γ, VASP relaxed nine defect structures with PBEsol, and then, with r²SCAN, the best at each charge that the defect held. A relaxation stops, often at its first step in the second functional, once it is predicted to gain under 4 meV more in the first or 8 meV in the second, and that gain is counted. One that runs out of steps may have up to 50 meV left. The size correction (after Kumagai and Oba) uses a static permittivity of 14 to 22 by axis. Of three sites it is on the one that is lowest at a charge of +2, by 2.15 and 2.16 eV in PBEsol. Its other charges were started only there, and on another site its levels may differ. Of the eight sites that O has, only three were calculated.", "Aligned by the mean electrostatic potential, HSE06's valence-band top lies 0.39 eV below r²SCAN's, and its conduction-band bottom 0.16 eV above r²SCAN's, whose gap is 2.89 eV with the supercell's settings. These values leave out spin–orbit coupling, which narrows the ground state's gap by 0.13 eV. Unless it is said below, a deep level stays put while those edges move, so its depth changes by that edge's shift.", "The level (+2/0) takes more than one electron at once, but there the charge +1 lies 0.05 eV higher, so near that a negative U isn't shown.", "At a charge of +2, its 3 nearest Pb (at first 2.21 to 2.28 Å away) move about 0.45 Å outwards. At a charge of 0, its 3 nearest Pb (at first 2.21 to 2.28 Å away) move about 0.15 Å inwards.", "At a charge of 0 the defect can capture a hole from the valence-band top, which frees 2.10 eV. The atoms then move, by 9.9 amu^½ Å in mass-weighted distance, and give 0.67 eV to phonons, so the emission peaks at 1.43 eV. Of that relaxation, 0.25 eV is the correction for the cell's size, mostly for the ions' polarisation beyond it. The motion and its forces are only those within the cell. By the forces that set off that motion, the phonons' mean energy is 36 meV, and so the Huang–Rhys factor is 19. That makes the band 0.36 eV wide at half its height in the cold, and 0.47 eV at 300 K. The two states' parabolas cross 0.76 eV up, which is the classical barrier to capture without light. Any error in HSE06's gap passes into these energies. This capture is at the level (+1/0), 2.10 eV above the valence-band top and 1.35 eV below the conduction-band bottom. That isn't among the levels above, since the state at a charge of +1 misses being stable by 0.05 eV where it comes nearest. In that state, with one unpaired electron and 53% of the atoms' spin on two Pb, its 3 nearest Pb (at first 2.21 to 2.28 Å away) move by up to 0.3 Å outwards. Stiff modes rule the phonons' mean energy, and far softer ones the atoms' motion, so that Huang–Rhys factor can't be trusted. The hole is taken from its band's edge, though by this method it first traps itself in this crystal, by 0.41 eV, which would lower the zero-phonon line by as much. In our tests in GaN, this method's emission peaks were 0.15 to 0.9 eV too low.", "No run was made at a negative charge, since the search stops where PBEsol shows no level of the defect's own for more electrons, so such a state isn't ruled out.", "O₂ is taken as no richer than at 1000 K and 1 bar, and all else is at 0 K. With the Fermi level less than 1.35 eV above the valence-band top its energy is below zero, so it would form until it had pushed the Fermi level back.", "The remaining notes are on the crystal's structure and ground state.", "The ground state's band edges weren't searched for again with spin–orbit coupling, so its gap with that may be too wide."]}, "run_times": {"this_property": ["Our DFT code, r²SCAN single point, 2 runs (56 atoms): 18 s (8 k-points) and 55 s (40 k-points) on 16 vCPUs (Intel Xeon).", "Our DFT code, HSE06 single point with band energies (56 atoms, 6 k-points, bands at 1 k-point): 5.1 min on 32 vCPUs (Intel Xeon).", "Our DFT code, r²SCAN single point with band energies (56 atoms, 24 k-points, bands at 4 k-points): 36 s on 16 vCPUs (Intel Xeon).", "Our DFT code, r²SCAN DFPT Γ-point phonons, permittivity and Born charges with their ground state (56 atoms, 16 k-points, further k-points of its own for the field's response): 11 min on 16 vCPUs (Intel Xeon).", "pydefect, finite-size charge corrections, 10 runs: 2 to 3 s each on 4 vCPUs (AMD EPYC), summing to 29 s.", "Its runs, timed or not, include those on the perfect crystal, and any on an element, but not those behind its hull of competing phases."]}}